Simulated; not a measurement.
{"formula": "AgAuTe4", "space_group": "P2/c", "property": "the elastic constants, and the bulk, shear and Young's moduli", "method": {"name": "small strains, starting from the crystal as relaxed in OFR2", "program": "VASP 6.6.1", "run_in": "OFR2", "as_run": ["VASP strained the relaxed crystal, in OFR2."], "by_quantity": ["bulk modulus: OFR2, Hill's mean"], "in_general": "The cell is strained slightly along each independent direction, its atoms are relaxed, and the elastic constants are read from the stresses, in the ground state's own method and magnetic order. The moduli are Hill's means for a dense polycrystal at 0 K. They say how a perfect crystal gives at first, and nothing of when it yields or breaks. Our DFT code, VASP or ABINIT gives the forces and stresses, and our own scripts fit the constants to them. Outside our DFT code they also relax the atoms, and they correct VASP's stress for its cutoff."}, "notes": ["VASP strained the relaxed crystal, in OFR2."], "values": {"bulk_modulus_in_GPa": 35, "shear_modulus_in_GPa": 21, "Young's_modulus_in_GPa": 53}, "structure": {"cell": {"a": 8.89, "b": 4.461, "c": 10.159, "beta": 124.16}, "sites": [["Ag", "2e", 0, 0.0165, 0.25], ["Au", "2b", 0.5, 0.5, 0], ["Te", "4g", 0.2013, 0.4707, 0.204], ["Te", "4g", 0.3076, 0.0935, 0.046]], "relaxed_in": "OFR2", "starting_structure": "a measured one from the Crystallography Open Database"}, "notes_on_the_results": {"notes": ["Elastic constants in GPa (atoms relaxed under strains of about 2%, x along a and y in the plane of a and b): C₁₁ = 63.9, C₁₂ = 26.1, C₁₃ = 22.9, C₂₂ = 42.6, C₂₃ = 17.4, C₃₃ = 87.0, C₄₄ = 17.3, C₅₅ = 26.6, C₆₆ = 29.0, C₁₅ = −4.8, C₂₅ = −6.4, C₃₅ = 8.8, C₄₆ = −6.8.", "A polycrystal, by Hill's mean: bulk modulus 34.8 GPa, shear modulus 21.1 GPa, Young's modulus 52.6 GPa, Poisson's ratio 0.25."]}, "run_times": {"this_calculation": ["The learned potential PET-OMat, finite-difference Hessian to precondition DFT's relaxation, 8 runs (12 atoms): 13 to 16 s each on 4 vCPUs (AMD EPYC), summing to 1.9 min.", "VASP, OFR2 relaxation in a fixed cell for the elastic constants, 8 runs (12 atoms, 637 k-points): from 27 min (3 steps) to 2.2 h (5 steps) on 32 vCPUs (AMD EPYC), summing to 8.9 h.", "Together these used 286 vCPU-hours."]}}